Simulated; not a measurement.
{"what": "Modifying a surface, as before an etch: added Cl, on TiN(111), with a full layer of O in the places of the next N", "coverage": "12 Cl atoms in the cell, which is 12.9 per nm², or 1 for each (1×1) cell of the unreconstructed face", "series": "The coverage changes, through 3, 6, 9, 12 and 18 in the cell.", "method": "Plane-wave PAW DFT in our DFT code, with a smooth cutoff centred on 570 eV, a shifted 3×3 mesh, a dipole correction, and Gaussian smearing of 0.2 eV, extrapolated to zero. Slabs and gases were relaxed in r²SCAN+rVV10. RPBE and rev-vdW-DF2 are single points on the r²SCAN+rVV10 structures and lattice, and of those only rev-vdW-DF2 has dispersion. The cell keeps the untreated lattice, so a modified layer can be strained. Energies have no zero-point, thermal or spin–orbit terms, and none is a barrier. Each slab's energy had a search for lower electronic states, spin-polarised ones included. Each gas is the lowest of a few shapes, in each functional's own lowest spin, which needn't be the measured ground state.", "starting_surface": "Ti₄₈N₃₆O₂₄, over 92.7 Å². The slab was cut from the bulk crystal, with 7 atomic layers, of which 4 are Ti. The lowest 3 are held at the bulk's places. A held layer of O covers its back. The full, ordered layer is an idealised ending.", "search": "Basin hopping with short anneals, on the learned potentials PET-MAD-XS and PET-MAD-S (1.6), which have no spin, tried 20,840 structures, with the added atoms on the surface, in its bonds and beneath it. From the lowest, 400 more were tried on another learned potential. The lowest structures at a lower coverage (repeated at other sites) and with other added elements were also tried here, first on a learned potential. The surface's own atoms could move, but none was added or lost. A structure didn't count if a molecule had come off, if two like added atoms had bonded, if one lay among the held atoms, or if it stood over 6 Å above the starting top. DFT calculated 20 of them and relaxed 16, with PET-MAD-S choosing the optimiser's steps. DFT ranked them without spin, apart from the few that had a search for lower states, and then tried 19 of the others again with spin. The lowest in this cell needn't be the real surface's form, nor one that it can reach.", "known_errors": "This surface's values haven't been checked against measurements. On elemental metals, r²SCAN+rVV10 overbound 14 measured adatoms by a mean 12% of their bonds (0.41 eV), and RPBE erred by 5%. Against nine measured enthalpies of reactions among main-group gases, the bare electronic energies were off by a mean 2% (0.16 eV) in r²SCAN+rVV10, 8% in RPBE, 5% in rev-vdW-DF2 and 2% in HSE06. Against four of tungsten's fluorides, which also lack spin–orbit coupling, r²SCAN+rVV10 overbound by a mean 7% (0.9 eV). Removal energies haven't been checked against measurements, and aren't etch rates. They can jump by several eV between coverages, with how well the hole heals. Of about 1,600 whose remaining atoms another calculation also reached, a fifth were over 10% lower with the rest in its lowest known form. RPBE's removal energies can be far below the others'. In one test each on Si, TiN and HfO₂, relaxing the slabs in RPBE at its own volume raised them by 1, 5 and 19% (up to 0.65 eV), which closed under a fifth of that difference. A second search, twice as hard and from another seed, ended over 0.05 eV a cell above or below the first in 3 of 78 plain overlayers, and in 33 of 76 rebuilt layers. Those 33 differed by a median 3% of the mean reaction energy (0.04 eV), and four by over 10%. On the same structures and one k-point, VASP differed from our DFT code by a mean 0.7% in both 173 reaction energies (0.01 eV) and 100 removal energies (0.03 eV). Lower structures can still have been missed. A rebuilt layer's shift of levels depends on the structure that its search ended in, which all the methods share. In 76 such layers a second search moved it by a mean 22% (0.24 eV) in r²SCAN+rVV10, and by up to 2 eV, with a change of sign. It moved 78 plain overlayers' shifts by a mean 4%, and seven of those by 0.05 to 0.5 eV.", "lowest_structure_in_r²SCAN+rVV10": "Back bonds broken in the cell: 21. Added atoms that lie beneath a neighbour: 3. Atoms other than H, N, O, S and halogens that lie over 1.2 Å from the starting places that they best match: 5 Ti (up to 7.1 Å; 5 lifted by over 1.5 Å, and at most 5.4). New bonds among the surface's own atoms: 1 Ti–O.", "reaction_energies_eV (negative is downhill)": [{"reaction": "1/2 Cl₂(g) → Cl(surface)", "mean_from_the_starting_surface": {"r²SCAN+rVV10": -1.39, "RPBE": -1.09, "rev-vdW-DF2": -1.18}, "methods_on_its_sign": "they agree", "mean_from_9_to_12_in_the_cell": {"r²SCAN+rVV10": -0.85, "RPBE": -0.97, "rev-vdW-DF2": -0.75}}, {"reaction": "Cl(g) → Cl(surface)", "mean_from_the_starting_surface": {"r²SCAN+rVV10": -2.7, "RPBE": -2.38, "rev-vdW-DF2": -2.59}, "methods_on_its_sign": "they agree"}, {"reaction": "HCl(g) → Cl(surface) + 1/2 H₂(g)", "mean_from_the_starting_surface": {"r²SCAN+rVV10": -0.43, "RPBE": -0.18, "rev-vdW-DF2": -0.31}, "methods_on_its_sign": "they agree"}], "taking_off_an_atom": {"about": "The energy to take one atom of the surface into the gas, alone or with ligands from within 5 Å. PET-MAD-S ranked up to 12 unlike atoms that have enough within that reach, mostly with only their own and the nearest others, and DFT relaxed what the easiest of those left behind. That had no further search, so each value is an upper bound on its reaction's energy in this cell. A lone atom was taken from a modified site. Bonds and moves are net changes, since a like atom can drop into the hole. Only these products were tried.", "from_this_surface": [{"leaves_as": "TiCl₃(g)", "its_unpaired_electrons_in_r²SCAN+rVV10": 1, "energy_eV": {"r²SCAN+rVV10": 2.68, "RPBE": 1.37, "rev-vdW-DF2": 2.73}, "methods_on_the_sign": "they agree", "bonds_cut": {"Ti–Cl": 3}, "net_bonds_gained_by_the_rest": {"Ti–Cl": 1, "Ti–O": -1}, "its_ligands": "It had 3 of its 3 ligands already.", "atoms_tried": 4, "largest_move_of_the_rest_Å": 3.12}, {"leaves_as": "TiCl₄(g)", "its_unpaired_electrons_in_r²SCAN+rVV10": 0, "energy_eV": {"r²SCAN+rVV10": 0.71, "RPBE": -0.83, "rev-vdW-DF2": 0.52}, "methods_on_the_sign": "they disagree, though the two with dispersion agree", "bonds_cut": {"Ti–Cl": 3}, "its_ligands": "It had 4 of its 4 ligands already.", "atoms_tried": 4, "largest_move_of_the_rest_Å": 1.54}], "from_the_starting_surface": [{"leaves_as": "Ti(g)", "its_unpaired_electrons_in_r²SCAN+rVV10": 4, "energy_eV": {"r²SCAN+rVV10": 8.48, "RPBE": 7.78, "rev-vdW-DF2": 9.11}, "methods_on_the_sign": "they agree", "bonds_cut": {"Ti–N": 3, "Ti–O": 3}, "atoms_tried": 1, "largest_move_of_the_rest_Å": 0.24}]}, "the_modified_layer": {"about": "All in r²SCAN+rVV10, as means over each group. For the surface's own atoms, two numbers are the values before and after the modification. Bonds are judged by distance. A back bond joins two of the starting surface's atoms, other than H and terminal groups, and counts as broken once it's 25% longer or another atom has gone into it. ICOHP (more negative for a stronger covalent bond, and not a bond energy) and the bond order ICOBI come from our DFT code's own, still provisional projection, and compare only between bonds of the same elements. Bader's charges are left out where their basins are in doubt. Löwdin's depend on the projection, and show only trends.", "added_atoms": [{"atoms": "9 Cl, bonded to 1 Ti", "height_over_those_Å": 1.11, "Bader_charge_e": -0.5, "Löwdin_charge_e": -0.23, "Cl–Ti": {"length_Å": 2.19, "range_Å": [2.16, 2.24], "ICOHP_eV": -4.95, "ICOBI": 1.09}}, {"atoms": "3 Cl, bonded to 2 Ti, with at least one of those over 0.6 Å above it", "height_over_those_Å": -0.15, "Bader_charge_e": -0.6, "Löwdin_charge_e": -0.31, "Cl–Ti": {"length_Å": 2.499, "range_Å": [2.31, 2.72], "ICOHP_eV": -2.52, "ICOBI": 0.47}}], "lowest_and_highest_added_atom_over_the_starting_top_Å": [0.46, 5.51], "mean_distance_to_the_nearest_like_added_atom_Å": {"Cl": 3.37}, "the_surface's_atoms": [{"atoms": "1 Ti, bonded to 1 Cl of the added atoms", "rise_Å": -0.03, "Bader_charge_e": [2.09, 2.12], "change_of_Löwdin_charge_e": 0.0, "back_bonds_an_atom": {"before": 6.0, "kept": 5.0, "broken": 1.0}, "kept_back_bonds": {"to": "N, O", "length_Å": [2.058, 2.091], "ICOHP_eV": [-3.49, -3.35], "ICOBI": [0.51, 0.521]}}, {"atoms": "2 lifted Ti, bonded to 1 Cl of the added atoms", "rise_Å": 1.79, "Bader_charge_e": [2.09, 2.25], "change_of_Löwdin_charge_e": 0.18, "back_bonds_an_atom": {"before": 6.0, "kept": 3.0, "broken": 3.0, "new": {"O": 0.5}}, "kept_back_bonds": {"to": "O", "length_Å": [1.957, 1.919], "ICOHP_eV": [-4.22, -4.79], "ICOBI": [0.6, 0.743]}}, {"atoms": "2 lifted Ti, bonded to 3 Cl of the added atoms", "rise_Å": 3.52, "Bader_charge_e": [2.09, 2.17], "change_of_Löwdin_charge_e": 0.05, "back_bonds_an_atom": {"before": 6.0, "kept": 2.0, "broken": 4.0}, "kept_back_bonds": {"to": "O", "length_Å": [1.957, 1.919], "ICOHP_eV": [-4.22, -4.77], "ICOBI": [0.6, 0.757]}}, {"atoms": "1 lifted Ti, bonded to 6 Cl of the added atoms", "rise_Å": 5.37, "Bader_charge_e": [2.09, 2.05], "change_of_Löwdin_charge_e": -0.14, "back_bonds_an_atom": {"before": 6.0, "kept": 0.0, "broken": 6.0}}], "broken_back_bonds_in_the_cell": 21}, "levels_eV": {"work_function_before_and_after": {"r²SCAN+rVV10": [5.63, 6.95], "RPBE": [5.37, 6.7], "rev-vdW-DF2": [5.81, 6.96]}, "its_change": {"r²SCAN+rVV10": 1.32, "RPBE": 1.33, "rev-vdW-DF2": 1.15}}, "other_structures": {"others_that_r²SCAN+rVV10_relaxed_to_within_0.01_to_0.2_eV_a_cell": 5}, "structure": {"about": "Relaxed in r²SCAN+rVV10, in Cartesian Å, and without its 60 deepest atoms.", "cell": [[10.347, 0.0, 0.0], [-5.174, 8.961, 0.0], [0.0, 0.0, 29.0]], "added": ["Cl 4.74 6.38 16.74", "Cl 5.55 2.70 16.58", "Cl 2.11 4.24 16.57", "Cl 1.57 7.61 16.55", "Cl 8.86 1.60 16.24", "Cl -2.32 4.91 15.23", "Cl 1.03 1.59 13.99", "Cl 4.28 4.58 13.92", "Cl 3.82 7.74 13.88", "Cl 4.55 0.61 13.81", "Cl 1.36 5.81 13.72", "Cl 7.74 4.52 11.69"], "others": ["Ti 2.85 6.09 15.66", "Ti 7.32 2.85 15.33", "O 6.94 2.27 13.67", "Ti 5.98 1.52 12.34", "Ti 3.42 6.00 12.31", "Ti 0.90 1.47 11.84", "O 5.03 2.79 11.46", "O 4.97 6.21 11.40", "O -2.75 7.75 11.25", "O 2.61 4.50 11.22", "O 7.72 1.41 11.22", "O 0.03 2.95 11.22", "O 2.54 7.49 11.21", "O 10.31 0.01 11.20", "O 2.60 1.55 11.17", "O 0.20 5.95 11.16", "O 0.02 8.91 11.15", "Ti 6.04 7.28 10.39", "Ti -1.72 8.91 10.34", "Ti 3.64 3.11 10.34", "Ti 0.84 7.43 10.33", "Ti 0.85 4.50 10.32", "Ti 3.39 8.95 10.27", "Ti 8.46 2.99 10.26", "N -0.85 4.38 9.01", "N -0.83 7.56 8.98", "N 9.39 1.47 8.98", "N 4.36 7.53 8.97", "N 4.24 1.53 8.96", "N 1.79 8.87 8.94", "N 1.76 3.07 8.93", "N 1.63 5.95 8.93", "N -3.39 8.92 8.92", "N 6.83 6.07 8.92", "N 7.01 2.98 8.91", "N 4.28 4.38 8.91", "Ti -2.61 4.56 7.93", "Ti 5.13 5.92 7.92", "Ti 5.26 2.98 7.91", "Ti 2.56 1.53 7.87", "Ti 0.05 0.02 7.85", "Ti -2.56 7.47 7.84", "Ti 0.00 2.93 7.84", "Ti 2.57 4.49 7.83", "Ti 5.21 0.06 7.83", "Ti 2.61 7.40 7.83", "Ti -0.07 5.96 7.82", "Ti 7.74 1.46 7.80"]}, "run_times": ["r²SCAN+rVV10 relaxation of the starting surface in our DFT code, with other functionals' single points (108 atoms): 2,402 s on 16 vCPUs (AMD EPYC).", "r²SCAN+rVV10 relaxations of a gas in our DFT code, with other functionals' single points, 7 runs (1 to 5 atoms): 29 to 550 s each on 8 vCPUs (AMD EPYC, Intel Xeon).", "relaxations with the treatment undone, on the learned potential PET-MAD-S (1.6): 40 s on 32 vCPUs (Intel Xeon).", "r²SCAN+rVV10 relaxations of the surfaces that products leave behind, in our DFT code, with other functionals' single points, 3 runs (107 to 116 atoms): 1,556 to 4,825 s each on 32 vCPUs (AMD EPYC 9755, Intel Xeon).", "basin hopping on the learned potentials PET-MAD-XS and PET-MAD-S (1.6), 2 runs (120 atoms): 2,658 to 2,759 s each on 16 vCPUs (AMD EPYC, Intel Xeon).", "random changes to structures, with no calculation, 2 runs: 9 s each on 4 vCPUs (AMD EPYC).", "relaxations with a learned potential, and not DFT, 5 runs (120 atoms): 2 to 31 s each on one shared H100.", "r²SCAN+rVV10 relaxations of a coverage's candidates in our DFT code, with other functionals' single points, 2 runs (120 atoms): 6,175 to 9,899 s each on 32 vCPUs (AMD EPYC 9755, Intel Xeon)."]}